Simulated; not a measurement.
{"fragment": "Al(CH3)I2", "formula": "AlCH3I2", "face": "θ-CuAl₂(101)", "about": "Part of a network of reactions for the thermal atomic layer deposition of CuAl2 on itself. The slab was cut from the crystal at rev-vdW-DF2's lattice (a = 6.044, c = 4.870 Å), and is 6.3 Å thick, with its lowest 42% of atoms held and Al and Cu outermost. In rev-vdW-DF2 its surface energy is 20% above that of the lowest face that was tried, (001), at chemical potentials midway between those of the film's equilibria with its two neighbouring solids. In rev-vdW-DF2's tests of this slab with Cl, CO and an adatom, a finer k-mesh than the energies' moved an energy of adsorption by up to 0.03 eV (2.5%), a wider cell (where the site was the same) by 0.01 eV (1.1%), and more held layers by 0.11 eV (10.4%), where the percentages are of those energies' mean size. By rev-vdW-DF2's static energies this ending would take up more Al even at the film's Al-poor limit, so a lone fragment here binds to a face that would probably be partly covered. The film is taken to be this form of the crystal, though it may grow in another, or be amorphous.", "method": "Plane-wave PAW DFT. rev-vdW-DF2 made the structures and vibrations, from starts that learned potentials proposed, and r²SCAN+rVV10, optB88-vdW and RPBE are single points on those structures. optB88-vdW is close kin to rev-vdW-DF2, so their agreement shows little, and RPBE has no dispersion, so it binds large fragments too weakly. A star marks what is adsorbed. Each fragment is alone in its cell on a clean face, where a film that grows is crowded and rough. Energies are electronic, with no zero-point energy unless they say so. The slab is Al48Cu24, with its lowest 30 atoms held, in a cell of 1.41 nm² by 25 Å, with a dipole correction. Its k-mesh is 2×2 shifted for structures and 3×3 shifted for energies, which are extrapolated from a Gaussian smearing of 0.2 eV. Each energy had a search for lower electronic states. rev-vdW-DF2's also tested for a magnet, and the other methods have spin only where it found one. Free molecules and solids were relaxed in rev-vdW-DF2 too, in cells and meshes of their own, and each method has one cutoff for them and the slab. Atoms count as bonded within 1.22 times the sum of their covalent radii plus 0.1 Å, and hollows of different stacking aren't told apart. Wavenumbers are with the slab held still, so by the reduced mass the stretch of a bond to one of its atoms is too low, by up to about half where that atom is much the lighter.", "search": "The learned potential PET-MAD relaxed 112 starts, which were made by docking it at random sites. It then tried 64 changes to the lowest. Another learned potential relaxed 144 more starts. DFT relaxed 7 of the proposed structures. Its state came from none of those searches' starts, but from a second search or a saddle's descent.", "known_errors": ["Against 9 binding energies of H, O and small molecules on Ru, Rh and Ir, derived from measurements, the mean absolute error was 0.33 eV (29% of the mean size) in rev-vdW-DF2, 0.49 (43%) in r²SCAN+rVV10, 0.33 (29%) in optB88-vdW and 0.29 (25%) in RPBE. In rev-vdW-DF2, all of them were too strong. RPBE's error is mostly that of NH₃ and two alkanes, which it binds too weakly or not at all. In rev-vdW-DF2, 7 differences between them of over 0.2 eV (0.61 on average) were 25% off, and 100% had the right sign. So rev-vdW-DF2 missed our pass mark (0.2 eV and 25%, with differences under 50% off and 85% right in sign). Trends between faces are barely tested. No measured case had a halogen, a precursor or a large ligand, or was on Mo or a compound.", "In all 26 whole reactions that were checked against tabulated enthalpies (of metal halides, carbonyls and RuO₄), all four methods put the way from the gaseous precursor to the film too far uphill, by a mean 1.6 to 1.9 eV a molecule (47% to 57% of the mean size). Their spread doesn't show this error, and how it's shared among the steps is unknown.", "A random 75 early fragments were searched again, about three times as hard and from another seed. In rev-vdW-DF2 that found a state over 0.1 eV lower (3% of a mean formation energy) in 6 of them, by at most 0.8 eV. The larger ones among them had had about 50 to 65 starts on PET-MAD, where later ones have 112."], "first_starts_that_became_something_else_on_PET-MAD": {"Al(CH3)I* + I*": 49, "Al(CH3)* + 2 I*": 10, "AlI* + CH3* + I*": 1, "AlI2* + CH3*": 1}, "adsorption_energy_eV": {"reaction": "Al(CH3)I2(g) → Al(CH3)I2*", "rev-vdW-DF2": -1.68, "r²SCAN+rVV10": -1.88, "optB88-vdW": -1.71, "RPBE": -0.73, "range": "1.15 eV, 77% of their mean size (0.20 eV without RPBE)", "signs": "agree"}, "formation_energy_eV": {"reaction": "Al(solid) + CH4(g) + 2 HI(g) → Al(CH3)I2* + 1.5 H2(g)", "rev-vdW-DF2": -2.98, "r²SCAN+rVV10": -3.2, "optB88-vdW": -3.22, "RPBE": -1.96, "range": "1.26 eV, 44% of their mean size (0.24 eV without RPBE)", "signs": "agree"}, "desorption": {"about": "Whole, by detailed balance with an ideal gas, assuming that every collision sticks with no barrier, on 15 sites a nm². It may react sooner. The adsorbate's atoms vibrate harmonically on a rigid slab, with imaginary modes and those under 50 cm⁻¹ raised to that, which understates the entropy of what is loosely bound.", "°C": [200, 300, 400], "rev-vdW-DF2_zero_point_change_on_adsorbing_eV": 0.01, "free_energy_of_adsorption_at_10_Pa_eV": {"rev-vdW-DF2": [-0.33, -0.06, 0.21], "r²SCAN+rVV10": [-0.52, -0.25, 0.01], "optB88-vdW": [-0.35, -0.08, 0.18], "RPBE": [0.63, 0.9, 1.17]}, "log10_rate_constant_per_s": {"rev-vdW-DF2": [0.2, 3.1, 5.2], "r²SCAN+rVV10": [-1.9, 1.4, 3.7], "optB88-vdW": [-0.1, 2.9, 5.0], "RPBE": [10.4, 11.5, 12.3], "range": [12.3, 10.1, 8.6], "range_without_RPBE": [2.1, 1.7, 1.5]}}, "in_rev-vdW-DF2": {"bonded": "Al to 1 Al and 1 Cu; I to 1 Al (×2)", "bonds_to_the_slab_Å": {"Al1–Cu(s)": [2.37], "Al1–Al(s)": [3.1], "I6–Al(s)": [3.04], "I7–Al(s)": [2.72]}, "own_bonds_Å": {"Al1–C2": 1.96, "C2–H3": 1.1, "C2–H4": 1.1, "C2–H5": 1.1, "Al1–I6": 2.68, "Al1–I7": 2.83}, "bader_charge_e": -0.17, "bader_charges_e": {"Al1": 1.94, "C2": -0.71, "H3": 0.0, "H4": 0.01, "H5": 0.0, "I6": -0.7, "I7": -0.71}, "work_function_eV": {"clean": 4.6, "with_it": 4.64}, "d_band_centre_of_the_bonded_atoms_when_clean_eV": -3.3, "largest_move_of_a_slab_atom_Å": 0.19, "wavenumbers_cm-1": "16 16 29 43 53 83 99 112 141 154 211 253 618 651 657 1167 1390 1391 2925 3002 3015", "structure_Å": "Al1 0.00 0.00 1.97; C2 -1.28 -0.84 3.20; H3 -1.39 -1.91 2.97; H4 -0.96 -0.74 4.25; H5 -2.27 -0.36 3.09; I6 0.39 2.56 2.65; I7 2.40 -1.39 2.54; Cu(s) 0.05 -0.01 -0.40; Al(s) -1.14 2.16 0.05; Al(s) 1.82 -1.65 -0.10"}, "doubts": ["Some of these results are doubtful; see the notes after them."], "notes_on_the_results": {"doubts": ["In DFT 6 of its 7 starts didn't stay whole, and the lowest of those became Al(CH3)I* + I*, so this minimum may be a high and short-lived one, whose energy is no guide to how strongly the face binds it."]}, "run_times": ["a search for a fragment's poses with the learned potential PET-MAD (79 atoms): 631 s on 16 vCPUs (AMD EPYC).", "relaxations with a learned potential, and not DFT (79 atoms): 22 s on one shared H100.", "rev-vdW-DF2 relaxation of a slab, 8 runs (72 to 79 atoms): 53 to 478 s each on 16 vCPUs (AMD EPYC, Intel Xeon).", "rev-vdW-DF2 single point on a slab, with a search for lower electronic states, 3 runs (72 to 79 atoms): 18 to 368 s each on 16 vCPUs (AMD EPYC, Intel Xeon).", "r²SCAN+rVV10 single point on a slab, with a search for lower electronic states, 2 runs (72 to 79 atoms): 170 to 322 s each on 16 vCPUs (AMD EPYC, Intel Xeon).", "optB88-vdW single point on a slab, with a search for lower electronic states, 2 runs (72 to 79 atoms): 32 to 64 s each on 16 vCPUs (AMD EPYC, Intel Xeon).", "RPBE single point on a slab, with a search for lower electronic states, 2 runs (72 to 79 atoms): 27 to 52 s each on 16 vCPUs (AMD EPYC, Intel Xeon).", "rev-vdW-DF2 force constants of an adsorbate by finite differences in the DFT code, 2 runs (79 atoms): 541 to 734 s each on 16 vCPUs (Intel Xeon)."]}